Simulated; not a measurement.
{"formula": "Li2Fe3SbO8", "space_group": "P6_3mc", "property": "electric field gradients and quadrupole couplings", "method": {"name": "r²SCAN+U (U = 2.5 eV on Fe)", "program": "dft", "known_error": "In our tests on 74 crystals, none a known magnet or with a U, 83 quadrupole couplings lay typically 10% from the measured ones, but small ones can be far off, and in four salts with nearly degenerate d orbitals Fe's Mössbauer splittings were mostly 1.6 to 3 times too large."}, "notes": ["The gradients are for atoms at rest. Vzz is the tensor's principal value of largest size. A coupling is the size of eQVzz/h, for the isotope's tabulated quadrupole moment Q (Stone, IAEA, INDC(NDS)-0833, 2021). A site's number counts its element's sites in the structure's order.", "Spin–orbit coupling is left out, which can move the gradients at and beside Sb. In our tests it moved some heavy elements' by next to nothing, and Bi's in Bi₂Se₃ by over half.", "The remaining notes are on the crystal's structure and ground state.", "In our tests on oxides, the gap in r²SCAN with a U missed measured ones by 0.5 eV on average, and was about as often too wide as too narrow.", "r²SCAN+U can choose the wrong magnetic order, or give one to a crystal that really has none."], "caution": "The crystal's structure or ground state is in some doubt; see the notes after the results.", "structure": {"cell": {"a": 5.939, "c": 9.628}, "sites": [["Li", "2a", 0, 0, 0], ["Li", "2b", "1/3", "2/3", 0.0848], ["Fe", "6c", 0.1704, 0.8296, 0.7752], ["Sb", "2b", "1/3", "2/3", 0.5014], ["O", "2a", 0, 0, 0.187], ["O", "2b", "1/3", "2/3", 0.8831], ["O", "6c", 0.1681, 0.8319, 0.3939], ["O", "6c", 0.4813, 0.5187, 0.6412]], "relaxed_in": "r²SCAN+U (U = 2.5 eV on Fe)", "starting_structure": "a calculated one from the Materials Project"}, "values": {"sites": {"Li1": {"Vzz_1e21_V_per_m2": -0.095, "asymmetry": 0.1, "isotope": "7Li", "quadrupole_coupling_size_MHz": 0.092, "highest_NQR_line_MHz": 0.046}, "Li2": {"Vzz_1e21_V_per_m2": 0.026, "asymmetry": 0.21, "isotope": "7Li", "quadrupole_coupling_size_MHz": 0.025, "highest_NQR_line_MHz": 0.012}, "Fe": {"Vzz_1e21_V_per_m2": -6.75, "asymmetry": 0.25}, "Sb": {"Vzz_1e21_V_per_m2": -1.57, "asymmetry": 0.38, "Vzz_axis": "at 55° to its shortest bond (to O)", "isotope": "121Sb", "quadrupole_coupling_size_MHz": 20.6, "highest_NQR_line_MHz": 6.01}, "O1": {"Vzz_1e21_V_per_m2": -2.31, "asymmetry": 0.37, "isotope": "17O", "quadrupole_coupling_size_MHz": 1.43, "highest_NQR_line_MHz": 0.418}, "O2": {"Vzz_1e21_V_per_m2": -1.31, "asymmetry": 0.01, "isotope": "17O", "quadrupole_coupling_size_MHz": 0.812, "highest_NQR_line_MHz": 0.244}, "O3": {"Vzz_1e21_V_per_m2": 8.86, "asymmetry": 0.45, "isotope": "17O", "quadrupole_coupling_size_MHz": 5.48, "highest_NQR_line_MHz": 1.59}, "O4": {"Vzz_1e21_V_per_m2": 5.7, "asymmetry": 0.3, "isotope": "17O", "quadrupole_coupling_size_MHz": 3.53, "highest_NQR_line_MHz": 1.04}}}, "ground_state": {"method": "r²SCAN+U", "program": "dft", "energy_above_hull_meV_per_atom": 16, "magnetic_order": "antiferromagnetic"}, "notes_on_the_results": {"notes": ["By Löwdin's projections, Sb's p orbital along the axis of Vzz holds 0.60 electrons, and the two across it 0.59 each on average. These counts move charge from anions to cations, so they compare only between sites with like neighbours, and to about 0.03 electron. In our tests an imbalance of under 0.2 electron followed the gradient poorly.", "The gradients are those of the magnetic state, whose order, uneven filling of the orbitals or slight distortion can give a site a gradient or an asymmetry that the structure's symmetry forbids. Where it makes a site's atoms differ, the largest is given. Vzz runs from −6.75 to −6.30 at Fe. An NQR line leaves out the hyperfine field of that order, which would split it.", "The remaining notes are on the crystal's structure and ground state.", "In its magnetic order, a distortion shifts atoms by up to 0.01 Å, which is averaged out in the structure that is given."]}, "run_times": {"this_property": ["r²SCAN+U single point with electric field gradients (56 atoms, 72 k-points, spin-polarised): 2.8 min on 16 vCPUs (Intel Xeon).", "r²SCAN+U single point (56 atoms, 72 k-points, spin-polarised): 3.1 min on 16 vCPUs (Intel Xeon).", "Together these used 94 vCPU-minutes."]}}